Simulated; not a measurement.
{"formula": "Rb3YNp2Te6", "space_group": "C2/m", "property": "orbital make-up of the electronic states", "method": {"name": "r²SCAN+rVV10, with Löwdin's projections of the states", "program": "our DFT code", "known_error": "In our tests on 61 crystals, our DFT code and VASP agreed within 0.05 eV on a centre and 1 point on a share nine times in ten, but another choice of orbitals often changes a share by 10 to 60% of itself, and typically moves a centre by 0.1 eV, or by 0.3 for an early metal's d and 0.7 for a metal's p."}, "notes": ["Our DFT code projects the states on free atoms' orbitals, made orthogonal by Löwdin's method, and our own script averages over energy, so counts and shares are approximate.", "A shell's centre is the mean energy of the middle 80% of its filled states, over all its element's atoms, and its marks are the means around their 10% and 90% points. Its count includes its share of the bonds, so a formally empty shell has one too.", "Energies are from the valence-band top, and states are counted down to −12 eV, or −17 for Rb 4p, Y 4d, Np 6d, Te 5s and Te 5p. A shell may have gaps between its marks, so its centre is a mean and needn't be a level. Weight in a distant band can pull a mark far out, and the centre too.", "In reality the 5f states of Np are much changed by spin–orbit coupling and by correlation, which are left out, so their figures are only a rough guide.", "The shares of the highest filled and the lowest empty state are means over any states that are degenerate with them. Those within 0.3 eV can differ, since a flatter band nearby can outweigh that state.", "The rest of the states lies in shells that aren't named, such as most elements' outer s, or in no orbital, as between the atoms. Most metals' empty p shells aren't projected on, so their neighbours' counts and shares take in part of that weight.", "The d shells of Y and Np are wide enough to take in part of the neighbours' states, so their weight in the filled states can be too high.", "These states are calculated without spin–orbit coupling, which would split Rb 4p and Te 5p.", "The remaining notes are on the crystal's structure and ground state.", "A partly filled 5f shell has several states in r²SCAN, and a calculation can end in one that is up to 0.1 eV per atom above the lowest, with another gap and another ranking of the magnetic orders.", "The ground state's moments on neptunium are the spins alone, without the orbital moments that spin–orbit coupling brings. The real moments on neptunium, and their order, may be quite different, or they may vanish.", "With moments on an open 5f shell, the gap in r²SCAN+rVV10 was typically one to two thirds of HSE06's in our tests, both without spin–orbit coupling, which may narrow them.", "With spin–orbit coupling a gap in r²SCAN+rVV10 is usually too narrow, so it needn't be nearer the real one than the gap without.", "r²SCAN+rVV10 can choose the wrong magnetic order, or give one to a crystal that really has none."], "caution": "The crystal's structure or ground state is in some doubt; see the notes after the results.", "values": {"filled_shells": {"Rb 4p": {"electrons_per_atom": 6.0, "centre_eV": -11.56, "lower_mark_eV": -11.7, "upper_mark_eV": -11.1}, "Y 4d": {"electrons_per_atom": 1.8, "centre_eV": null, "lower_mark_eV": null, "upper_mark_eV": -1.5}, "Np 6d": {"electrons_per_atom": 1.9, "centre_eV": null, "lower_mark_eV": null, "upper_mark_eV": -1.6}, "Np 5f": {"electrons_per_atom": 4.2, "centre_eV": -0.52, "lower_mark_eV": -1.5, "upper_mark_eV": -0.2}, "Te 5s": {"electrons_per_atom": 1.7, "centre_eV": -10.42, "lower_mark_eV": -11.2, "upper_mark_eV": -10.0}, "Te 5p": {"electrons_per_atom": 4.8, "centre_eV": -2.07, "lower_mark_eV": -3.2, "upper_mark_eV": -1.2}}, "shares_within_0.3_eV_of_the_valence_band_top_percent": {"Np 5f": 74, "Te 5p": 21, "Np 6d": 2, "Y 4d": 2, "the rest": 1}, "shares_within_0.3_eV_of_the_conduction_band_bottom_percent": {"Np 5f": 36, "Np 6d": 30, "Y 4d": 18, "Te 5p": 5, "the rest": 11}, "shares_of_the_highest_filled_state_percent": {"Np 5f": 57, "Te 5p": 39, "Y 4d": 2, "Np 6d": 1, "the rest": 1}, "shares_of_the_lowest_empty_state_percent": {"Np 6d": 50, "Y 4d": 25, "Te 5p": 6, "the rest": 18}}, "structure": {"cell": {"a": 7.911, "b": 13.732, "c": 8.838, "beta": 107.47}, "sites": [["Rb", "2a", 0, 0, 0], ["Rb", "4g", 0, 0.3314, 0], ["Y", "2d", 0, 0.5, 0.5], ["Np", "4h", 0, 0.1662, 0.5], ["Te", "4i", 0.2411, 0, 0.7056], ["Te", "8j", 0.2316, 0.3365, 0.7047]], "relaxed_in": "r²SCAN+rVV10", "starting_structure": "a calculated one from the Alexandria database"}, "ground_state": {"method": "r²SCAN+rVV10", "program": "our DFT code", "energy_above_hull_meV_per_atom": 2, "magnetic_order": "antiferromagnetic"}, "notes_on_the_results": {"notes": ["Part of Y 4d lies far down, among the s bands, which pull its lower mark down to −8.6 eV, and can pull its centre too, which comes out at −2.68 eV, so neither is given as a value.", "Part of Np 6d lies far down, among the s bands, which pull its lower mark down to −10.4 eV, and can pull its centre too, which comes out at −3.16 eV, so neither is given as a value.", "The highest energy at which Rb 4p holds most of the states is −11.41 eV, and the next band begins 0.25 eV above that.", "The remaining notes are on the crystal's structure and ground state.", "In its magnetic order, a distortion strains the crystal by up to 0.3%, which is averaged out in the structure that is given.", "The ground state's band edges weren't searched for again with spin–orbit coupling, so its gap with that may be too wide."]}, "run_times": {"this_property": ["Our DFT code, r²SCAN+rVV10 single point with density of states (24 atoms, 36 k-points, 245-point k-mesh for the density of states, spin-polarised): 13 min on 16 vCPUs (Intel Xeon)."]}}